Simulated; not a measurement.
{"formula": "TiTa5C4", "space_group": "C2/m", "property": "surface energy and work function", "of": {"face": "(2 0 -1)", "termination": "half a plane of Ta, with 2 C at 1.25 Å beneath it as cut"}, "method": {"name": "r²SCAN on a slab", "program": "dft", "known_error": "In our r²SCAN tests, work functions were 0.2 eV too low on average and up to 0.7 (37 faces of 16 crystals), and five elements' mean surface energies within 21% of measurement; compounds' are untested."}, "notes": ["The surface stress is rough: in our test on one face of a metal, it went from 0.8 to 1.9 N/m with the mesh and the thickness.", "The cut leaves half of one plane on each side, and a face that ends in a whole plane can have very different values.", "The cut breaks 52.3 Ta–Ta (3.08 to 3.18 Å), 16.1 Ta–C (2.20 to 2.25 Å) and 4.0 Ti–Ta (3.09 Å) bonds per nm², for the two new faces together.", "The slab is bare and stoichiometric. A learned potential (PET-OMat) chose its cut and starting positions, from which r²SCAN relaxed it. A reconstruction may have been missed, and no other thickness was tried.", "The values leave out spin–orbit coupling."], "values": {"surface_energy_J_per_m2": 3.45, "work_function_eV": 3.88, "tensile_surface_stress_averaged_over_directions_N_per_m": 3.5, "outer_atoms_move_out_from_slab_middle_A": {"Ta": {"least": -0.29, "greatest": -0.07}}}, "structure": {"cell": {"a": 13.586, "b": 3.095, "c": 6.184, "beta": 103.61}, "sites": [["Ti", "2a", 0, 0, 0], ["Ta", "2c", 0, 0, 0.5], ["Ta", "4i", 0.3342, 0, 0.6731], ["Ta", "4i", 0.3355, 0, 0.1589], ["C", "4i", 0.1653, 0, 0.0838], ["C", "4i", 0.4973, 0, 0.7506]], "relaxed_in": "r²SCAN", "starting_structure": "a calculated one from the Alexandria database", "slab": {"atoms": 60, "thickness_A": 15.2, "surface_cell": {"a": 6.19, "b": 8.19, "gamma": 79.1}}}, "ground_state": {"method": "r²SCAN", "program": "dft", "energy_above_hull_meV_per_atom": 77, "magnetic_order": "none"}, "run_times": {"this_property": ["The learned potential PET-OMat, first guess at the structure, which DFT may not use (10 atoms): 12 s on 4 vCPUs (AMD EPYC).", "The learned potential PET-OMat, screening and relaxations of candidate slabs, 3 runs (at most 112 atoms): from 83 s (1 face) to 5.4 min (17 faces) on 16 vCPUs (AMD EPYC), summing to 8.3 min.", "r²SCAN relaxation in a fixed cell (20 atoms, 72 k-points, cell with vacuum, 5 steps): 24 s on 16 vCPUs (Intel Xeon).", "r²SCAN single point, 2 runs: 51 s (20 atoms, 162 k-points, cell with vacuum) and 75 s (10 atoms, 1,620 k-points) on 4 vCPUs (Intel Xeon).", "r²SCAN relaxation in a fixed cell, 3 runs (cell with vacuum): from 83 s (30 atoms, 72 k-points, 6 steps) to 1.9 min (60 atoms, 36 k-points, 6 steps) on 16 vCPUs (AMD EPYC), summing to 5.0 min.", "r²SCAN single point, 6 runs: from 30 s (10 atoms, 1,584 k-points) to 2.2 min (60 atoms, 72 k-points, cell with vacuum) on 16 vCPUs (AMD EPYC), summing to 7.0 min.", "Together these used 5.7 vCPU-hours.", "These runs were for 4 cuts of its faces together."]}}